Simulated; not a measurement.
{"formula": "Ag3SI", "space_group": "R3", "property": "elastic stiffness", "method": {"name": "r²SCAN, from the stresses under strains of about 1% with the atoms relaxed, at 0 K", "program": "dft", "known_error": "In our tests of r²SCAN on semiconductors and insulators without moments, the bulk modulus was typically 6% from the measured one (167 crystals), and the shear modulus 4%, mostly too high (57)."}, "notes": ["The constants are the independent ones, in Voigt's notation, with x along a and y in the plane of a and b.", "The first three moduli are a polycrystal's, as Hill's means of Reuss's and Voigt's bounds, and they give the sound speeds and the Debye temperature. The hydrostatic bulk modulus is a single crystal's, in the limit of zero pressure. The minimum conductivity is Cahill's estimate of what vibrations alone would carry in the same solid fully disordered, at high temperature, and isn't the crystal's.", "An elastically stable crystal can still have unstable vibrations.", "The values leave out spin–orbit coupling.", "The remaining notes are on the crystal's structure and ground state.", "A real form can lie above another if it is made at high pressure or temperature. DFT can also misrank two forms, as r²SCAN puts rutile above anatase, and hcp Co above bcc.", "r²SCAN puts Cu's and Ag's filled d levels too high, so such a compound's gap is typically 0.6 to 1.1 eV too narrow, and can close.", "With spin–orbit coupling a gap in r²SCAN is usually too narrow, so it needn't be nearer the real one than the gap without."], "caution": "The crystal's structure or ground state is in some doubt; see the notes after the results.", "structure": {"cell": {"a": 6.919, "c": 8.551}, "sites": [["Ag", "9b", 0.0536, 0.4614, 0], ["S", "3a", 0, 0, 0.5562], ["I", "3a", 0, 0, 0.0146]], "relaxed_in": "r²SCAN", "starting_structure": "a measured one from the Crystallography Open Database"}, "values": {"bulk_modulus_GPa": 47.3, "shear_modulus_GPa": 11.0, "young_modulus_GPa": 30.6, "poisson_ratio": 0.39, "elastically_stable": true, "elastic_constants_GPa": {"C11": 68.7, "C12": 43.4, "C13": 36.6, "C33": 58.8, "C44": 8.6, "C14": 0.5, "C15": 0.0}, "density_g_per_cm3": 6.78, "hydrostatic_bulk_modulus_GPa": 47.0, "bulk_modulus_bounds_GPa": [47.0, 47.7], "shear_modulus_bounds_GPa": [10.7, 11.3], "universal_anisotropy_index": 0.26, "bulk_over_shear_modulus": 4.3, "young_moduli_along_x_y_z_GPa": [36.6, 36.6, 34.9], "linear_compressibilities_along_x_y_z_per_TPa": [5.67, 5.67, 9.94], "longitudinal_sound_speed_km_per_s": 3.02, "transverse_sound_speed_km_per_s": 1.27, "mean_sound_speed_km_per_s": 1.44, "debye_temperature_K": 149, "minimum_lattice_thermal_conductivity_W_per_m_K": 0.38}, "measured": ["Measured on Ag3SI (β, Pm-3m): density 6.86 g/cm³ (single crystal, measured density)."], "ground_state": {"method": "r²SCAN", "program": "dft", "energy_above_hull_meV_per_atom": 31, "magnetic_order": "none"}, "notes_on_the_results": {"notes": ["The remaining notes are on the crystal's structure and ground state.", "Another structure of this formula, one from the Materials Project in space group P2_1, lies 10 meV per atom below the crystal."]}, "run_times": {"this_property": ["r²SCAN relaxation in a fixed cell for the elastic constants, 4 runs (5 atoms, 175 k-points): from 8 s (3 steps) to 18 s (4 steps) on 16 vCPUs (AMD EPYC), summing to 56 s.", "r²SCAN relaxation in a fixed cell for the elastic constants (5 atoms, 175 k-points, 2 steps): 11 s on 4 vCPUs (AMD EPYC).", "Together these used 16 vCPU-minutes."]}}